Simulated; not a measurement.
{"formula": "LuPt2Si2", "space_group": "P4/nmm", "property": "plasma frequency and Fermi velocity", "method": {"name": "r²SCAN", "program": "The DFT code and BoltzTraP2 26.3.1", "known_error": "In our tests on 28 metals, its plasma frequencies missed the measured ones by 13% in the median and were mostly too high, most of all in the magnets Fe and FeSn, at 1.7 and 2.6 times the measured."}, "notes": ["BoltzTraP2 interpolated the bands from 765 irreducible k-points. The sums over the Fermi surface are at 300 K, without spin–orbit coupling. The plasma frequency is Drude's, unscreened. All electrons are taken to have one mean free path λ, which isn't calculated. Correlations that make electrons heavier are left out."], "values": {"plasma_frequency_eV": 4.99, "rms_fermi_velocity_1e5_m_per_s": 5.95, "resistivity_times_mean_free_path_1e-16_ohm_m2": 12.4, "lowest_plasma_frequency_eV": 4.32, "highest_plasma_frequency_eV": 5.3, "resistivity_times_mean_free_path_along_best_axis_1e-16_ohm_m2": 10.7, "resistivity_times_mean_free_path_along_worst_axis_1e-16_ohm_m2": 18.2}, "structure": {"origin_choice": 2, "cell": {"a": 4.091, "c": 10}, "sites": [["Lu", "2c", 0.25, 0.25, 0.2489], ["Pt", "2a", 0.75, 0.25, 0], ["Pt", "2c", 0.25, 0.25, 0.6279], ["Si", "2b", 0.75, 0.25, 0.5], ["Si", "2c", 0.25, 0.25, 0.8632]], "relaxed_in": "r²SCAN", "starting_structure": "a calculated one from the Open Quantum Materials Database"}, "ground_state": {"method": "r²SCAN", "program": "dft", "energy_above_hull_meV_per_atom": 0, "magnetic_order": "none"}, "notes_on_the_results": {"notes": ["The plasma frequency is 5.30 eV in the ab plane and 4.32 along c, with a root mean square of 4.99. On their own k-mesh, these sums have 0.45 states per eV and atom at the Fermi level.", "The resistivity times λ is 10.7 × 10⁻¹⁶ Ω m² in the ab plane and 18.2 along c, with a harmonic mean of 12.4."]}, "run_times": {"this_property": ["r²SCAN single point with band energies (10 atoms, 256 k-points, bands at 56 k-points): 21 s on 4 vCPUs (AMD EPYC).", "r²SCAN single point with band energies, 6 runs (10 atoms, 256 k-points): from 10 s (bands at 135 k-points) to 23 s (bands at 765 k-points) on 16 vCPUs (AMD EPYC), summing to 1.7 min.", "BoltzTraP2, band interpolation and Boltzmann transport, 4 runs (10 atoms, 6 bands): from 4 s (135 irreducible k-points) to 10 s (765 irreducible k-points) on 4 vCPUs (AMD EPYC), summing to 27 s.", "Together these used 30 vCPU-minutes."]}}